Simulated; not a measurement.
{"material": "amorphous As₅₀Sb₁₇Te₃₃", "nominal_atomic_percent": {"As": 50.0, "Sb": 17.0, "Te": 33.0}, "how_its_cells_were_made": "A learned potential (a NEP) cooled 6 melts of about 100 atoms (starting temperature 1200 K) at 0.7 K/ps, under 0.3 GPa, and another, PET-MAD, annealed them. VASP, in r²SCAN+rVV10 without spin, then relaxed each glass's atoms and volume at 0 K. The melts were cooled under a load, which was chosen to bring six trial glasses near their measured densities. So fast a quench leaves more disorder than a real glass has, and the composition may really crystallise or unmix.", "cells": 6, "density": {"method": "The volume that VASP's r²SCAN+rVV10 gave after the learned potential's quench.", "known_error": "It was about 4% under the measured density in 32 chalcogenide glasses and films.", "g_per_cm3": 5.51}, "thermal_conductivity": {"method": "Calculated by the harmonic theory of Allen and Feldman, in r²SCAN+rVV10 without spin, by our plane-wave PAW DFT code. That relaxed each cell's atoms again at its volume, to 0.003 eV/Å, and found its force constants by perturbation theory, at 300 eV and Γ. They were interpolated to 4×4×4 wavevectors, with the long-ranged forces of the Born charges. Those forces are left out in cells 2, 3, 4 and 5, where the filled and empty levels at that k-point, which may be a defect's, lie within 0.5 eV, and the levels there are smeared by 0.05 eV. A mode's diffusivity sums its couplings to the others by the heat flux, and we gave that sum's delta function a Gaussian's standard deviation of 0.33 to 0.36 meV, which is four spacings of the lower half of the modes. The modes have Bose–Einstein statistics, and the structure is frozen at every temperature. Anharmonicity, the long free paths of sound waves, any electrons' heat and a film's interfaces are left out.", "known_error": "It usually reads low, and it failed its check on changes. For about 35 chalcogenide glasses and films at room temperature, it gave a median of about 0.75 of the measured value, and 0.6 to 1.15 for eight in ten. Most bulk selenides read about 0.7, as did Ge₂Sb₂Te₅, the best-measured film, while one laboratory's films and two Te-rich glasses mostly read high. It followed the changes among bulk Ge–Ga–Se glasses, but among like tellurides it did worse than assuming none. Other temperatures are unchecked, and many such glasses soften or crystallise below 600 K.", "numerical_tests": "In tests on about ten chalcogenide cells, another k-point moved the value at 300 K by up to 4%, and the recommended 500 eV by about 1% at most. Leaving out the Born charges' forces lowered it by 2 to 6%. VASP's force constants, with our own sum, gave 7% more in one cell. Twice the atoms moved GeSe₂'s by −1 ± 3%.", "at_300_k_w_per_m_k": 0.149, "its_standard_error_over_the_cells": 0.005, "by_cell_at_300_k_w_per_m_k": {"1": 0.136, "2": 0.136, "3": 0.166, "4": 0.142, "5": 0.163, "6": 0.15}, "thermal_diffusivity_at_300_k_mm2_per_s": 0.112, "by_temperature_w_per_m_k": {"100 K": 0.139, "150 K": 0.145, "200 K": 0.147, "250 K": 0.148, "300 K": 0.149, "400 K": 0.15, "500 K": 0.15, "600 K": 0.15}}, "minimum_thermal_conductivity": {"method": "Cahill and Pohl's formula, for comparison, with the speeds of sound from Voigt's averages of VASP's r²SCAN+rVV10 elastic constants. For those a learned potential proposed how the ions follow a strain.", "known_error": "It reads high. For about 35 chalcogenides, the value at 300 K was a median 1.3 times the measured one, and 1.1 to 2.1 for eight in ten. Such cells' Young's moduli average about 14% under the measured ones, so the speeds are probably a little low.", "longitudinal_and_transverse_speeds_km_per_s": [2.43, 1.32], "at_300_k_w_per_m_k": 0.29, "at_high_temperature_w_per_m_k": 0.29}, "thermodynamics": {"method": "Our harmonic sums over the same r²SCAN+rVV10 modes of our DFT code, at constant volume.", "known_error": "They weren't checked against measurements. They leave out anharmonicity, expansion, the glass transition and the configurational entropy.", "heat_capacity_j_per_g_k": {"100 K": 0.19, "150 K": 0.218, "200 K": 0.23, "250 K": 0.236, "300 K": 0.24, "400 K": 0.244, "500 K": 0.246, "600 K": 0.247}, "vibrational_entropy_at_300_k_j_per_k_and_mole_of_atoms": 44.7, "zero_point_energy_mev_per_atom": 22.2}, "vibrations": {"method": "Our sums over the same harmonic r²SCAN+rVV10 modes and Allen–Feldman diffusivities of our DFT code, with the cells pooled. A participation ratio is 1 where all atoms share a mode's energy equally.", "known_error": "They weren't checked against measurements. In four cells of various glasses, VASP's wavenumbers agreed within about 5 cm⁻¹ (root mean square). So small a cell describes the lowest band poorly, and overstates a localised mode's participation ratio.", "columns": ["per cent of the modes", "their mean diffusivity in mm²/s", "per cent of the conductivity at 300 K", "their mean participation ratio at Γ", "per cent of the infrared intensity at Γ, by the Born charges of cells 1 and 6"], "by_wavenumber_per_cm": {"0 to 20": [2.4, 0.533, 11.9, 0.34, 1.3], "20 to 40": [10.0, 0.285, 26.1, 0.42, 4.6], "40 to 60": [13.8, 0.202, 25.5, 0.44, 6.8], "60 to 80": [13.1, 0.143, 17.1, 0.44, 8.9], "80 to 100": [9.4, 0.091, 7.8, 0.38, 13.0], "100 to 120": [6.9, 0.059, 3.7, 0.26, 11.3], "120 to 140": [5.4, 0.042, 2.0, 0.17, 11.8], "140 to 160": [6.2, 0.026, 1.4, 0.12, 14.6], "160 to 180": [6.2, 0.019, 1.0, 0.1, 6.8], "180 to 200": [7.9, 0.023, 1.5, 0.13, 8.0], "200 to 220": [8.4, 0.016, 1.2, 0.13, 6.9], "220 to 240": [7.1, 0.012, 0.7, 0.1, 4.2], "240 to 260": [3.0, 0.006, 0.1, 0.05, 1.4], "260 to 280": [0.2, 0.0, 0.0, 0.03, 0.4]}}, "run_times": ["r²SCAN+rVV10 relaxation, perturbation theory with a field and Allen–Feldman sums in our DFT code, 2 runs (98 to 102 atoms): 1,039 to 1,126 s each on 16 vCPUs (AMD EPYC).", "r²SCAN+rVV10 relaxation, perturbation theory and Allen–Feldman sums in our DFT code, 4 runs (98 to 102 atoms): 1,006 to 1,276 s each on 16 vCPUs (AMD EPYC)."]}